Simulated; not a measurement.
{"formula": "LiIn3F6", "space_group": "Fm-3m", "property": "Bader charges", "method": {"name": "r²SCAN, with Bader's analysis of the density", "program": "our DFT code", "known_error": "In our tests on over 100 crystals, our DFT code's and VASP's mean charges of an element differed by 0.01 e in the median, and by about 0.3 e at most, in perchlorates, where our DFT code's match a calculation with all the electrons."}, "notes": ["Sites are numbered by element in the order of the structure's list, and are given only where an element's atoms differ by 0.05 e or more.", "A Bader charge is not an oxidation state: in a salt it's usually smaller, and in an alloy it also counts how the atoms share the space.", "Our own script averages the atoms' charges, and gives any maximum of the density on a bond between two like atoms of a non-metal or metalloid to those atoms.", "The remaining notes are on the crystal's structure and ground state.", "The gap of a halide in r²SCAN is typically 25 to 35% too narrow, by our tests."], "values": {"mean_charges_e": {"Li": 0.93, "In": 1.35, "F": -0.83}, "charges_of_unlike_sites_e": {"In1": 2.15, "In2": 0.95}, "mean_basin_volumes_Å3": {"Li": 3.2, "In": 19.7, "F": 14.1}}, "structure": {"cell": {"a": 8.375}, "sites": [["Li", "4a", 0, 0, 0], ["In", "4b", 0.5, 0.5, 0.5], ["In", "8c", 0.25, 0.25, 0.25], ["F", "24e", 0.2504, 0, 0]], "relaxed_in": "r²SCAN", "starting_structure": "a calculated one from the Alexandria database"}, "ground_state": {"method": "r²SCAN", "program": "our DFT code", "energy_above_hull_meV_per_atom": 74, "magnetic_order": "none"}, "run_times": {"this_property": ["Our DFT code, r²SCAN single point with Bader charges (10 atoms, 7×7×7 k-mesh): 10 s on 4 vCPUs (Intel Xeon)."]}}